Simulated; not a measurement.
{"step": "AlH2(CH3)* → AlH2* + CH3*", "face": "Al₃Sc(111)", "about": "Part of a network of reactions for the thermal atomic layer deposition of Al3Sc on itself. The slab was cut from the crystal at rev-vdW-DF2's lattice (a = 4.094 Å), and is 7.3 Å thick, with its lowest 50% of atoms held and Al and Sc outermost. In rev-vdW-DF2 it had the lowest surface energy of 9 endings of 5 low-index faces that aren't polar, each in its smallest cell, at chemical potentials midway between those of the film's equilibria with its two neighbouring solids. In rev-vdW-DF2's tests of this slab with Cl, CO and an adatom, a finer k-mesh than the energies' moved an energy of adsorption by up to 0.03 eV (2.3%), a wider cell (where the site was the same) by 0.04 eV (2.8%), and more held layers by 0.11 eV (7.6%), where the percentages are of those energies' mean size.", "method": "Plane-wave PAW DFT in our DFT code. rev-vdW-DF2 made the structures and vibrations, from starts that learned potentials proposed, and r²SCAN+rVV10, optB88-vdW and RPBE are single points on those structures. optB88-vdW is close kin to rev-vdW-DF2, so their agreement shows little, and RPBE has no dispersion, so it binds large fragments too weakly. A star marks what is adsorbed. Each fragment is alone in its cell on a clean face, where a film that grows is crowded and rough. Energies are electronic, with no zero-point energy unless they say so. The slab is Al48Sc16, with its lowest 32 atoms held, in a cell of 1.16 nm² by 25 Å, with a dipole correction. Its k-mesh is 2×2 shifted for structures and 3×3 shifted for energies, which are extrapolated from a Gaussian smearing of 0.2 eV. Each energy had a search for lower electronic states. rev-vdW-DF2's also tested for a magnet, and the other methods have spin only where it found one. Wavenumbers are with the slab held still, so by the reduced mass the stretch of a bond to one of its atoms is too low, by up to about half where that atom is much the lighter. Reactants and products are each at their lowest found, and apart, from runs that aren't among those timed here. Free molecules and solids were relaxed in rev-vdW-DF2 too, in cells and meshes of their own, and each method has one cutoff for them and the slab. Atoms count as bonded within 1.22 times the sum of their covalent radii plus 0.1 Å, and hollows of different stacking aren't told apart.", "search": "The learned potential PET-MAD began 18 scans and 40 guesses with the bonds half made, and refined the lowest, which it also tried at 24 other places. Another learned potential climbed from 32 copies of the lowest tops. DFT tried 4 of the lowest paths, and a lower one may exist. Moves between sites and conformers are taken to be faster than the step. One calculator jumped between all these structures, which is the likely cause of any warning on its trajectory's energy.", "known_errors": ["Against 15 barriers of small molecules on Ru, Rh, Ir and NiAl, derived from measurements (three are those of functionals that match molecular beams, one of them RPBE), the mean absolute error was 0.41 eV (46% of the mean size) in rev-vdW-DF2, 0.50 (55%) in r²SCAN+rVV10, 0.35 (39%) in optB88-vdW and 0.16 (18%) in RPBE. On average rev-vdW-DF2 put the 7 from the gas 0.56 eV (77%) too low, the 5 splittings on the surface 0.29 eV (31%) too low and the 3 recombinations 0.28 eV (22%) too high. In rev-vdW-DF2, 29 differences between them of over 0.2 eV (0.87 on average) were 58% off, and 86% had the right sign. So rev-vdW-DF2 missed our pass mark (0.2 eV and 25%, with differences under 50% off and 85% right in sign). RPBE met it. Trends between faces are barely tested. No measured case had a halogen, a precursor or a large ligand, or was on Mo or a silicide.", "In all 26 whole reactions that were checked against tabulated enthalpies (of metal halides, carbonyls and RuO₄), all four methods put the way from the gaseous precursor to the film too far uphill, by a mean 1.6 to 1.9 eV a molecule (47% to 57% of the mean size). Their spread doesn't show this error, and how it's shared among the steps is unknown.", "A random 162 steps were searched again on PET-MAD alone, about three times as hard and from another seed. In rev-vdW-DF2 its top was over 0.1 eV lower (about 14% of a typical barrier) in 24, and that much higher in 11. Only 10 of the lower ones were converged saddles that lead to the products, and those were at most 0.5 eV lower.", "As a test of the program alone, VASP made r²SCAN+rVV10 single points on the same structures for 1099 steps of smaller fragments without spin. Its barriers differed from our DFT code's by a mean 0.004 eV (0.6% of their mean size), and by at most 0.03."], "outcome": "The top is a saddle that was converged on DFT's forces, with a negative curvature along its mode. DFT relaxations from its two sides gave the structures before and after it. Those could stop at 0.05 eV/Å, so either may be a shelf and no true minimum.", "top_above_the_reactants_eV": {"rev-vdW-DF2": 0.83, "r²SCAN+rVV10": 0.89, "optB88-vdW": 0.82, "RPBE": 0.96, "range": "0.14 eV, 16% of their mean size (0.07 eV without RPBE)"}, "top_above_the_free_molecule_eV": {"rev-vdW-DF2": -1.14, "r²SCAN+rVV10": -1.28, "optB88-vdW": -1.11, "RPBE": -0.46, "range": "0.82 eV, 82% of their mean size (0.17 eV without RPBE)", "signs": "agree"}, "reaction_energy_eV": {"rev-vdW-DF2": 0.19, "r²SCAN+rVV10": 0.23, "optB88-vdW": 0.18, "RPBE": 0.37, "range": "0.19 eV, 78% of their mean size (0.05 eV without RPBE)", "signs": "agree"}, "rates": {"about": "By transition-state theory, at kT/h over the highest in free energy of the top and the two sides, with no tunnelling, diffusion or count of equivalent paths. Where two fragments meet, a constant is per site, and is to be multiplied by both coverages. The adsorbate's atoms vibrate harmonically on a rigid slab, with imaginary modes and those under 50 cm⁻¹ raised to that, which understates the entropy of what is loosely bound.", "°C": [200, 300, 400], "forward": {"rev-vdW-DF2_zero_point_change_to_the_top_eV": -0.02, "rev-vdW-DF2_prefactor_over_the_top_at_300_°C_per_s": "8.5e+11", "log10_rate_constant_per_s": {"rev-vdW-DF2": [3.2, 4.7, 5.8], "r²SCAN+rVV10": [2.5, 4.2, 5.4], "optB88-vdW": [3.4, 4.9, 6.0], "RPBE": [1.9, 3.7, 4.9], "range": [1.5, 1.2, 1.1], "range_without_RPBE": [0.9, 0.7, 0.6]}}, "backward": {"rev-vdW-DF2_zero_point_change_to_the_top_eV": -0.02, "rev-vdW-DF2_prefactor_over_the_top_at_300_°C_per_s": "5.4e+12", "log10_rate_constant_per_s": {"rev-vdW-DF2": [6.1, 7.3, 8.1], "r²SCAN+rVV10": [5.8, 7.1, 7.9], "optB88-vdW": [6.1, 7.3, 8.1], "RPBE": [6.7, 7.7, 8.5], "range": [0.9, 0.6, 0.6], "range_without_RPBE": [0.3, 0.2, 0.2]}}, "from_the_gas": {"about": "Of an ideal gas that is trapped at every collision, and then either leaves or takes this step, on 15 sites a nm².", "collisions_per_site_and_s_at_10_Pa": [12000.0, 11000.0, 10000.0], "log10_chance_per_collision": {"rev-vdW-DF2": [0.0, 0.0, 0.0], "r²SCAN+rVV10": [0.0, 0.0, 0.0], "optB88-vdW": [0.0, 0.0, 0.0], "RPBE": [-0.6, -1.2, -1.7], "range": [0.6, 1.2, 1.7], "range_without_RPBE": [0.0, 0.0, 0.0]}}}, "in_rev-vdW-DF2": {"apart": {"AlH2(CH3)*": "Al to 2 Al and 1 Sc; H to 1 Sc; H to 1 Al and 1 Sc", "AlH2*": "Al to 2 Al and 1 Sc; H to 1 Sc", "CH3*": "C to 1 Al and 1 Sc; H to 1 Sc"}, "along_the_path": {"before": {"eV_against_the_top_on_the_structures_mesh": -0.72, "parting_Al1–C2_Å": 1.96, "bonded": "Al to 2 Al and 1 Sc; H to 1 Al; H to 1 Sc"}, "top": {"eV_against_the_top_on_the_structures_mesh": 0.0, "parting_Al1–C2_Å": 2.4, "bonded": "Al to 2 Al and 1 Sc; C to 1 Al; H to 1 Sc"}, "after": {"eV_against_the_top_on_the_structures_mesh": -0.61, "parting_Al1–C2_Å": 4.28, "bonded": "Al to 2 Al and 1 Sc; C to 1 Al and 1 Sc; H to 1 Sc (×2)"}}, "at_the_top": {"bonds_to_the_slab_Å": {"Al1–Al(s)": [2.65, 2.76], "Al1–Sc(s)": [2.79], "C2–Al(s)": [2.18], "H7–Sc(s)": [2.05]}, "own_bonds_Å": {"Al1–C2": 2.4, "C2–H3": 1.11, "C2–H4": 1.11, "C2–H5": 1.1, "Al1–H6": 1.59, "Al1–H7": 1.67}, "bader_charge_e": -0.89, "bader_charges_e": {"Al1": 1.34, "C2": -0.81, "H3": 0.01, "H4": -0.01, "H5": 0.02, "H6": -0.69, "H7": -0.75}, "work_function_eV": {"clean": 4.43, "with_it": 4.43}, "d_band_centre_of_the_bonded_atoms_when_clean_eV": 1.95, "largest_move_of_a_slab_atom_Å": 0.16, "wavenumbers_cm-1": "203i 103 131 153 204 257 329 416 442 489 580 611 1064 1177 1358 1398 1510 1876 2845 2883 2979", "structure_Å": "Al1 0.00 0.00 2.07; C2 -0.36 2.36 2.22; H3 0.47 2.23 2.95; H4 -0.42 3.47 2.16; H5 -1.30 2.05 2.70; H6 -0.57 -0.28 3.53; H7 1.63 -0.32 1.86; Sc(s) 1.56 -0.56 -0.17; Al(s) -1.38 -0.61 -0.11; Al(s) 0.13 1.97 0.14"}}, "notes": ["No barrier was sought between the gas and its adsorbed state."], "run_times": ["a search for a fragment's poses with the learned potential PET-MAD (71 atoms): 235 s on 16 vCPUs (AMD EPYC).", "a search for a step's saddles with the learned potential PET-MAD (71 atoms): 1,386 s on 16 vCPUs (AMD EPYC).", "rev-vdW-DF2 search for a saddle and its ends in our DFT code, with the learned potential PET-MAD choosing the steps, 2 runs (71 atoms): 516 to 966 s each on 16 vCPUs (AMD EPYC).", "rev-vdW-DF2 relaxation of a slab in our DFT code (64 atoms): 17 s on 16 vCPUs (AMD EPYC).", "rev-vdW-DF2 single point on a slab in our DFT code, with a search for lower electronic states, 3 runs (64 to 71 atoms): 14 to 175 s each on 16 vCPUs (AMD EPYC).", "r²SCAN+rVV10 single point on a slab in our DFT code, with a search for lower electronic states, 2 runs (64 to 71 atoms): 59 to 118 s each on 16 vCPUs (AMD EPYC).", "optB88-vdW single point on a slab in our DFT code, with a search for lower electronic states, 2 runs (64 to 71 atoms): 23 to 45 s each on 16 vCPUs (AMD EPYC).", "RPBE single point on a slab in our DFT code, with a search for lower electronic states, 2 runs (64 to 71 atoms): 12 to 36 s each on 16 vCPUs (AMD EPYC).", "searches for saddles and their ends with a learned potential, and not DFT (71 atoms): 26 s on one shared H100.", "rev-vdW-DF2 force constants of an adsorbate by finite differences in our DFT code, 2 runs (71 atoms): 296 to 297 s each on 16 vCPUs (AMD EPYC)."]}